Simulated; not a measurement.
{"formula": "Ni5GeSe2", "space_group": "I4/mmm", "property": "Bader charges", "method": {"name": "r²SCAN+rVV10, with Bader's analysis of the density", "program": "our DFT code", "known_error": "In our tests on over 100 crystals, our DFT code's and VASP's mean charges of an element differed by 0.01 e in the median, and by about 0.3 e at most, in perchlorates, where our DFT code's match a calculation with all the electrons."}, "notes": ["Sites are numbered by element in the order of the structure's list, and are given only where an element's atoms differ by 0.05 e or more.", "A Bader charge is not an oxidation state: in a salt it's usually smaller, and in an alloy it also counts how the atoms share the space.", "Our own script averages the atoms' charges, and gives any maximum of the density on a bond between two like atoms of a non-metal or metalloid to those atoms.", "Electrons between the atoms, as in an electride, count as an atom's unless the density has a maximum there."], "caution": "The crystal's structure or ground state is in some doubt; see the notes after the results.", "structure": {"cell": {"a": 3.576, "c": 17.91}, "sites": [["Ni", "2a", 0, 0, 0], ["Ni", "8g", 0, 0.5, 0.0963], ["Ge", "2b", 0, 0, 0.5], ["Se", "4e", 0, 0, 0.1785]], "relaxed_in": "r²SCAN+rVV10", "starting_structure": "a calculated one from the Open Quantum Materials Database"}, "values": {"mean_charges_e": {"Ni": 0.08, "Ge": 0.22, "Se": -0.32}, "charges_of_unlike_sites_e": {"Ni1": -0.07, "Ni2": 0.12}, "mean_basin_volumes_Å3": {"Ni": 11.0, "Ge": 12.4, "Se": 23.7}}, "ground_state": {"method": "r²SCAN+rVV10", "program": "our DFT code", "energy_above_hull_meV_per_atom": 0, "magnetic_order": "antiferromagnetic"}, "notes_on_the_results": {"notes": ["The remaining notes are on the crystal's structure and ground state.", "DFT often gives a metal weak moments that the real one lacks, so this one's may not be real."]}, "run_times": {"this_property": ["Our DFT code, r²SCAN+rVV10 single point with Bader charges (8 atoms, 800 k-points, spin-polarised): 49 s on 16 vCPUs (AMD EPYC)."]}}